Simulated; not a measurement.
{"formula": "CuZn(OH)3Cl", "space_group": "P2_1/m", "property": "surface energy and band edges", "of": {"face": "(0 1 0)", "termination": "half a plane of H, with half a plane of O at 0.20 Å, half a plane of Cu at 0.30 Å, half a plane of O at 0.41 Å, half a plane of H at 0.60 Å and ZnOHCl at 1.88 Å beneath it as cut"}, "method": {"name": "r²SCAN+rVV10 on a slab, with HSE06 for the band edges that are marked so", "program": "dft", "known_error": "Magnets with a gap are untested, and on ten faces of other crystals ionisation energies were on average 0.8 eV too low in r²SCAN and 0.4 eV off in HSE06, and up to 1.7 and 1.1 too low."}, "notes": ["The slab was started in the crystal's magnetic order, and no other was tried at the face.", "The band edges are the crystal's own, and leave out the face's states in the gap.", "Layers, chains or molecules can stay where the learned potential left them, with forces under the limit, so the outer atoms' moves are unsure.", "The moments are sizes, for each element's outermost atoms, however deep those lie. Each is within a sphere whose radius is about 0.4 of its atom's shortest bond, so a change in that bond at the face changes the value by that alone.", "The cut isn't flat, but goes round some atoms.", "The cut breaks 6.5 Zn–O (2.07 to 2.09 Å), 3.2 Cu–Cl (2.82 Å) and 3.2 Cu–O (1.96 Å) bonds per nm², besides 3.2 H–Cl (2.31 Å) contacts, for the two new faces together.", "The slab's atoms weren't shaken in DFT, so any distortion that orders the orbitals at the face may have been missed. In our tests with a U on six faces whose ions have a choice of orbitals, shaking lowered two surface energies, by 12 and 23%.", "The slab is bare and stoichiometric. A learned potential (PET-OMat) chose its cut and starting positions, from which r²SCAN+rVV10 relaxed it, with its middle held. A reconstruction may have been missed.", "The remaining notes are on the crystal's structure and ground state.", "Without a U, the gap in r²SCAN+rVV10 of a compound with moments on an open d shell can be several times too narrow.", "r²SCAN+rVV10 can choose the wrong magnetic order, or give one to a crystal that really has none."], "values": {"surface_energy_J_per_m2": 0.62, "ionisation_energy_eV": 6.02, "electron_affinity_eV": 4.44, "ionisation_energy_hse06_eV": 7.23, "electron_affinity_hse06_eV": 3.19, "gap_at_face_eV": 1.14, "empty_surface_states_below_conduction_bottom_eV": 0.43, "tensile_surface_stress_averaged_over_directions_N_per_m": 0.2, "outer_atoms_move_out_from_slab_middle_A": {"H": -0.07}, "moment_within_spheres_of_topmost_atoms_μB": {"Cu": 0.62}, "their_moment_within_spheres_in_the_crystal_μB": {"Cu": 0.69}}, "structure": {"cell": {"a": 5.465, "b": 6.329, "c": 5.662, "beta": 91.62}, "sites": [["Cu", "2a", 0, 0, 0], ["Zn", "2e", 0.4902, 0.25, 0.0259], ["O", "2e", 0.1372, 0.25, 0.8464], ["O", "4f", 0.3213, 0.5169, 0.1554], ["H", "2e", 0.0978, 0.25, 0.6783], ["H", "4f", 0.3095, 0.5477, 0.3228], ["Cl", "2e", 0.7996, 0.25, 0.3582]], "relaxed_in": "r²SCAN+rVV10", "starting_structure": "a calculated one from the Materials Project", "slab": {"atoms": 108, "thickness_A": 19.0, "surface_cell": {"a": 5.66, "b": 10.93, "gamma": 88.4}}}, "ground_state": {"method": "r²SCAN+rVV10", "program": "dft", "energy_above_hull_meV_per_atom": 1, "magnetic_order": "antiferromagnetic"}, "run_times": {"this_property": ["The learned potential PET-OMat, first guess at the structure, which DFT may not use (36 atoms): 16 s on 4 vCPUs (AMD EPYC).", "The learned potential PET-OMat, screening and relaxations of candidate slabs, 5 runs: from 10 s (at most 96 atoms) to 32 min (at most 200 atoms, 11 faces) on 16 vCPUs (AMD EPYC), summing to 50 min.", "r²SCAN+rVV10 relaxation in a fixed cell, 6 runs (6 k-points, spin-polarised, cell with vacuum): from 36 s (72 atoms, 4 steps) to 4.0 min (180 atoms, 6 steps) on 16 vCPUs, summing to 9.8 min.", "r²SCAN+rVV10 single point, 12 runs (spin-polarised): from 15 s (36 atoms, 40 k-points) to 2.6 min (180 atoms, 8 k-points, cell with vacuum) on 16 vCPUs, summing to 9.7 min.", "r²SCAN+rVV10 single point with band energies, 4 runs (spin-polarised): from 8 s (36 atoms, 16 k-points, bands at 1 k-point) to 4.7 min (180 atoms, 8 k-points, bands at 14 k-points, cell with vacuum) on 16 vCPUs (AMD EPYC), summing to 9.3 min.", "HSE06 single point with band energies (36 atoms, 16 k-points, bands at 1 k-point, spin-polarised): 75 s on 16 vCPUs (AMD EPYC).", "HSE06 single point, 3 runs (spin-polarised, cell with vacuum): from 1.9 min (72 atoms, 4 k-points) to 4.5 min (72 atoms, 6 k-points) on 16 vCPUs, summing to 8.9 min.", "Together these used 24 vCPU-hours.", "These runs were for 3 cuts of its faces together."]}}